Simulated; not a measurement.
{"material": "amorphous Si₆₆La₃₄ oxynitride with 26% N", "family": "silicate glasses and oxynitrides", "design": {"base": "Si", "second": "La", "second_percent": 34, "third": null, "third_percent": 0, "fourth": null, "fourth_percent": 0, "nitrogen": 26}, "nominal_atomic_percent": {"La": 12.98, "N": 16.07, "O": 45.75, "Si": 25.2}, "method": "One cell of this glass, which learned potentials quenched from the melt and DFT then relaxed. One cell's values scatter about the glass's. Springs kept the hot anions from pairing. So fast a quench leaves more disorder than a real glass has, and the composition may really crystallise or unmix. VASP then calculated the cells in r²SCAN+rVV10 at one k-point, without spin. A learned potential proposes how the ions follow a strain or a field, and directions in which it slides are pinned. That can leave one cell's modulus a fifth too high. The moduli are Voigt's averages, an upper bound. Neighbours are counted within 1.32 times the cation's usual distance to its three nearest anions, and their means are over the cations. The mean bond length averages each kind of bond's median. The formation energy is from the elements' crystals and molecules, with no correction. The electrons' responses are plain r²SCAN's. The spectrum is of independent electrons on a finer mesh, with the empty bands raised by HSE06's shift. Tauc's line is fitted where α is 30,000 to 200,000 per cm, and no gap is given where it ends well below the cells' lowest transitions. The index is at 633 nm, from ε∞ in a finite field, with that spectrum's dispersion.", "check_against_measurements": {"summary": "Against measurements on dense films and bulk glasses of oxides and oxynitrides, this method's mean error, and its root-mean-square error in a change, were: density 1% low and 5% (45 cases); Young's modulus 18% low and 21% (29 cases); index 1% high and 3% (34 cases); dielectric constant κ 3% low and 37% (76 cases); Tauc gap 13% low and 23% (31 cases, and 1 with no value). Over amorphous materials of all sorts, they were 1% high and 2% for 50 bond lengths, and 1% high and 13% for 53 coordination numbers. No formation energy or thermal conductivity was compared.", "properties": {"density": {"bar": "met", "least_change_taken_as_resolved": "12%"}, "Young's modulus": {"bar": "missed, with an error in a change of 21% (23% among films), against a bar of 11% and 64% for predicting no change", "least_change_taken_as_resolved": "26%"}, "refractive index": {"bar": "missed, with an error in a change of 4.1% among films, against a bar of 3.5% and 19% for predicting no change", "least_change_taken_as_resolved": "7%"}, "dielectric constant κ": {"bar": "missed, with an error in a change of 37% (45% among films), against a bar of 15% and 90% for predicting no change", "least_change_taken_as_resolved": "45%"}, "Tauc gap": {"bar": "missed, with an error in a change of 23%, against a bar of 9% and 39% for predicting no change", "least_change_taken_as_resolved": "26%"}, "mean bond length": {"bar": "missed, with an error in a change of 2.7% among films, against a bar of 2% and 22% for predicting no change", "least_change_taken_as_resolved": "4%"}, "mean coordination number": {"bar": "missed, with an error in a change of 13% (15% among films), against a bar of 10% and 69% for predicting no change", "least_change_taken_as_resolved": "17%"}}}, "atoms_in_the_cell": {"La": 13, "N": 17, "O": 46, "Si": 26}, "density_g_per_cm3": 4.272, "youngs_modulus_gpa": 104.924, "mean_coordination": 5.051, "mean_bond_length_angstrom": 2.078, "formation_energy_ev_per_atom": -2.744, "static_dielectric_constant": 11.761, "refractive_index": 1.878, "tauc_gap_ev": 4.851, "bulk_modulus_gpa": 88.726, "shear_modulus_gpa": 40.265, "electronic_dielectric_constant": 3.447, "hse06_gap_between_levels_at_gamma_ev": 4.845, "failures": [], "structure_from_the_learned_potential": {"cubic_cell_side_angstrom": 11.113, "positions_angstrom": {"La": [[1.727, 6.917, 10.338], [10.944, 10.693, 7.671], [9.064, 3.819, 10.68], [10.671, 6.685, 2.297], [4.685, 3.621, 9.111], [7.634, 7.327, 4.855], [4.936, 4.801, 4.053], [3.987, 7.928, 6.599], [1.794, 3.516, 6.604], [1.095, 0.886, 0.115], [2.181, 0.172, 4.25], [6.1, 0.09, 10.578], [9.877, 6.465, 7.903]], "N": [[7.828, 11.025, 1.331], [9.458, 8.969, 9.187], [0.064, 10.137, 4.931], [10.88, 5.177, 9.657], [3.263, 6.829, 4.066], [2.489, 8.065, 1.379], [6.826, 0.937, 5.992], [10.344, 4.214, 6.629], [0.018, 2.501, 8.632], [0.647, 2.292, 4.027], [3.7, 10.214, 10.928], [3.454, 5.126, 0.041], [7.531, 10.539, 7.769], [5.849, 9.348, 5.36], [9.068, 3.439, 4.245], [4.14, 9.321, 2.827], [7.881, 5.237, 6.424]], "O": [[4.796, 6.708, 2.08], [7.548, 3.023, 1.857], [9.504, 0.771, 3.761], [8.269, 1.263, 10.293], [9.401, 9.304, 2.995], [1.495, 10.452, 9.355], [3.088, 8.305, 8.897], [2.17, 4.467, 8.66], [8.476, 9.922, 5.27], [4.155, 0.927, 5.765], [1.07, 5.466, 1.104], [10.191, 1.622, 6.128], [8.208, 6.093, 9.636], [0.221, 8.415, 6.989], [5.662, 2.751, 4.274], [5.296, 1.91, 0.554], [10.163, 1.799, 0.842], [10.182, 10.52, 0.102], [2.95, 3.469, 4.551], [9.304, 4.859, 1.804], [8.028, 7.999, 7.138], [0.698, 7.489, 4.463], [5.615, 6.406, 5.804], [8.445, 2.31, 7.836], [2.322, 3.359, 2.067], [2.08, 10.853, 1.888], [2.074, 5.934, 6.228], [6.025, 1.578, 8.659], [6.692, 3.802, 10.584], [6.827, 9.023, 2.872], [7.257, 5.27, 3.453], [1.079, 5.064, 3.814], [1.493, 3.249, 10.791], [6.747, 8.389, 9.383], [5.286, 4.073, 6.905], [10.957, 7.951, 0.179], [2.378, 9.184, 5.579], [5.818, 6.451, 10.889], [8.538, 8.473, 0.766], [3.325, 2.119, 8.044], [5.545, 0.285, 3.657], [5.902, 6.042, 8.359], [9.619, 6.093, 4.683], [1.828, 0.606, 6.662], [3.87, 10.604, 8.124], [5.39, 4.377, 1.61]], "Si": [[9.976, 2.741, 7.377], [3.115, 9.671, 1.342], [7.227, 1.208, 7.663], [9.187, 4.699, 5.461], [6.75, 6.734, 9.607], [7.972, 8.998, 8.413], [3.348, 0.763, 7.215], [8.267, 4.144, 2.864], [4.83, 5.706, 0.802], [9.682, 10.355, 4.245], [2.153, 4.329, 0.769], [1.666, 3.52, 3.561], [3.564, 7.664, 2.643], [0.804, 8.746, 5.518], [5.581, 1.341, 4.927], [9.773, 8.929, 10.825], [5.556, 9.771, 3.689], [10.138, 2.101, 4.477], [7.082, 10.347, 6.063], [6.296, 5.328, 6.886], [9.056, 0.66, 0.45], [8.099, 9.533, 1.952], [0.789, 3.897, 9.363], [3.039, 9.859, 9.397], [1.831, 6.285, 4.682], [6.227, 3.162, 0.892]]}}, "structure_relaxed_by_dft": {"cubic_cell_side_angstrom": 11.091, "positions_angstrom": {"La": [[1.726, 6.88, 10.303], [10.903, 10.689, 7.647], [9.04, 3.824, 10.655], [10.671, 6.689, 2.286], [4.672, 3.628, 9.095], [7.628, 7.325, 4.839], [4.927, 4.8, 4.045], [3.993, 7.922, 6.598], [1.781, 3.479, 6.583], [1.097, 0.879, 0.114], [2.214, 0.184, 4.242], [6.067, 0.088, 10.542], [9.855, 6.457, 7.888]], "N": [[7.798, 10.994, 1.305], [9.445, 8.947, 9.155], [0.073, 10.126, 4.912], [10.861, 5.157, 9.633], [3.267, 6.805, 4.081], [2.465, 8.036, 1.387], [6.829, 0.949, 5.975], [10.34, 4.208, 6.619], [0.02, 2.475, 8.62], [0.649, 2.268, 4.028], [3.664, 10.202, 10.91], [3.457, 5.112, 0.044], [7.519, 10.529, 7.758], [5.836, 9.339, 5.351], [9.06, 3.444, 4.234], [4.115, 9.304, 2.834], [7.885, 5.236, 6.438]], "O": [[4.782, 6.693, 2.093], [7.543, 3.018, 1.847], [9.466, 0.768, 3.737], [8.252, 1.229, 10.231], [9.376, 9.271, 2.984], [1.483, 10.436, 9.316], [3.076, 8.278, 8.884], [2.172, 4.459, 8.638], [8.467, 9.906, 5.263], [4.165, 0.967, 5.776], [1.064, 5.43, 1.108], [10.162, 1.619, 6.114], [8.189, 6.091, 9.622], [0.231, 8.397, 6.975], [5.678, 2.762, 4.233], [5.267, 1.903, 0.557], [10.131, 1.8, 0.818], [10.165, 10.491, 0.096], [2.955, 3.431, 4.545], [9.297, 4.868, 1.801], [7.994, 7.993, 7.115], [0.704, 7.471, 4.455], [5.616, 6.402, 5.793], [8.42, 2.333, 7.823], [2.33, 3.328, 2.061], [2.051, 10.83, 1.895], [2.066, 5.913, 6.239], [5.996, 1.581, 8.635], [6.666, 3.798, 10.565], [6.8, 9.003, 2.862], [7.247, 5.276, 3.445], [1.085, 5.039, 3.818], [1.507, 3.228, 10.762], [6.726, 8.392, 9.369], [5.285, 4.065, 6.88], [10.945, 7.925, 0.163], [2.39, 9.176, 5.564], [5.812, 6.466, 10.89], [8.521, 8.435, 0.76], [3.294, 2.097, 8.088], [5.514, 0.292, 3.654], [5.879, 6.049, 8.346], [9.603, 6.101, 4.683], [1.833, 0.613, 6.643], [3.878, 10.565, 8.103], [5.381, 4.366, 1.622]], "Si": [[9.956, 2.741, 7.37], [3.088, 9.642, 1.346], [7.211, 1.217, 7.65], [9.174, 4.697, 5.455], [6.73, 6.736, 9.599], [7.955, 8.992, 8.394], [3.352, 0.764, 7.217], [8.259, 4.144, 2.858], [4.828, 5.697, 0.813], [9.668, 10.335, 4.229], [2.16, 4.306, 0.769], [1.668, 3.492, 3.555], [3.542, 7.643, 2.653], [0.813, 8.739, 5.501], [5.587, 1.362, 4.914], [9.756, 8.901, 10.794], [5.53, 9.756, 3.688], [10.113, 2.093, 4.46], [7.07, 10.336, 6.052], [6.294, 5.327, 6.877], [9.029, 0.651, 0.43], [8.071, 9.504, 1.936], [0.791, 3.872, 9.337], [3.026, 9.838, 9.378], [1.831, 6.262, 4.69], [6.209, 3.149, 0.899]]}}, "run_times": ["melt and quench on the learned potential PET-MAD-S 1.6 (with VASP's single points, to correct its pressure), 6 runs (97 to 102 atoms): 5,275 to 6,925 s each on 4 vCPUs (AMD EPYC).", "r²SCAN+rVV10 relaxation in VASP, 6 runs (97 to 102 atoms): 302 to 851 s each on 16 vCPUs (AMD EPYC, Intel Xeon).", "r²SCAN response to a field in VASP, 4 runs (97 to 102 atoms): 1,239 to 2,644 s each on 16 vCPUs (AMD EPYC, Intel Xeon).", "r²SCAN+rVV10 force constants in VASP, 4 runs (97 to 102 atoms): 606 to 1,259 s each on 16 vCPUs (AMD EPYC, Intel Xeon).", "r²SCAN+rVV10 elastic constants in VASP, 6 runs (97 to 102 atoms): 767 to 1,830 s each on 16 vCPUs (AMD EPYC, Intel Xeon).", "HSE06 levels in VASP, 4 runs (97 to 102 atoms): 203 to 300 s each on 16 vCPUs (AMD EPYC, Intel Xeon).", "r²SCAN optical spectrum in VASP, 4 runs (97 to 102 atoms): 960 to 1,346 s each on 16 vCPUs (AMD EPYC, Intel Xeon)."]}